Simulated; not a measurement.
{"formula": "Tl2BaSe2", "space_group": "R-3m", "property": "band gap", "method": {"name": "HSE06, without phonons or spin–orbit coupling, but for the values that name the coupling", "program": "dft", "known_error": "In our tests on 56 compounds of Tl, Pb or Bi, HSE06 without spin–orbit coupling missed the measured gap by 0.5 eV on average, and was usually too wide."}, "notes": ["The change that spin–orbit coupling makes to the gap is from HSE06 made self-consistent with it.", "In our tests on 16 gaps under 4 eV, HSE06 with the coupling was 0.2 eV narrower than measured on average, and it can be 1 eV narrower in an ionic crystal.", "Coordinates of k are in the reciprocal axes of the conventional cell."], "caution": "The crystal's structure or ground state is in some doubt; see the notes after the results.", "values": {"band_gap_eV": 2.04, "gap_type": "indirect", "valence_top_at": "Γ", "conduction_bottom_at": "zone-boundary point k = (0.5, 0, 0.5)", "least_direct_gap_eV": 2.12, "least_direct_gap_at": "Γ", "band_gap_with_spin_orbit_eV": 1.82, "gap_type_with_spin_orbit": "direct, or nearly so", "least_direct_gap_with_spin_orbit_eV": 1.82}, "structure": {"cell": {"a": 4.559, "c": 27.762}, "sites": [["Tl", "6c", 0, 0, 0.2069], ["Ba", "3a", 0, 0, 0], ["Se", "6c", 0, 0, 0.4024]], "relaxed_in": "r²SCAN+rVV10", "starting_structure": "a calculated one from the Alexandria database"}, "ground_state": {"method": "r²SCAN+rVV10", "program": "dft", "energy_above_hull_meV_per_atom": 7, "band_gap_eV": 1.76, "band_gap_with_spin_orbit_eV": 1.58, "magnetic_order": "none"}, "notes_on_the_results": {"notes": ["The remaining notes are on the crystal's structure and ground state.", "The crystal's strongest bonds, judged by their lengths, formed layers before its relaxation, and now form a three-dimensional network."]}, "run_times": {"this_property": ["HSE06 single point with band energies, 2 runs (5 atoms): 13 s (25 k-points, bands at 1 k-point) and 21 s (50 k-points, bands at 3 k-points) on 16 vCPUs.", "HSE06+SOC single point with band energies (5 atoms, 25 k-points, bands at 1 k-point): 30 s on 16 vCPUs (AMD EPYC).", "Together these used 17 vCPU-minutes."]}}